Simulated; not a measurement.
{"formula": "Sc(NH3)2Cl3", "space_group": "P-1", "property": "orbital make-up of the electronic states", "method": {"name": "r²SCAN+rVV10, with Löwdin's projections of the states", "program": "our DFT code", "known_error": "In our tests on 61 crystals, our DFT code and VASP agreed within 0.05 eV on a centre and 1 point on a share nine times in ten, but another choice of orbitals often changes a share by 10 to 60% of itself, and typically moves a centre by 0.1 eV, or by 0.3 for an early metal's d and 0.7 for a metal's p."}, "notes": ["Our DFT code projects the states on free atoms' orbitals, made orthogonal by Löwdin's method, and our own script averages over energy, so counts and shares are approximate.", "A shell's centre is the mean energy of the middle 80% of its filled states, over all its element's atoms, and its marks are the means around their 10% and 90% points. Its count includes its share of the bonds, so a formally empty shell has one too.", "What a shell has below the lowest energy that is counted, as in the 2s bands of N, O and F, is left out, so its count can be short.", "Energies are from the valence-band top, and states are counted down to −12 eV. A shell may have gaps between its marks, so its centre is a mean and needn't be a level. Weight in a distant band can pull a mark far out, and the centre too.", "The shares of the highest filled and the lowest empty state are means over any states that are degenerate with them. Those within 0.3 eV can differ, since a flatter band nearby can outweigh that state.", "The rest of the states lies in shells that aren't named, such as most elements' outer s, or in no orbital, as between the atoms. Most metals' empty p shells aren't projected on, so their neighbours' counts and shares take in part of that weight.", "The d shell of Sc is wide enough to take in part of the neighbours' states, so its weight in the filled states can be too high.", "The remaining notes are on the crystal's structure and ground state.", "In a crystal of molecules, the gap in r²SCAN+rVV10 was typically 35 to 45% narrower than by G₀W₀ in our tests."], "structure": {"cell": {"a": 6.833, "b": 9.517, "c": 10.744, "alpha": 105.27, "beta": 91.35, "gamma": 109.06}, "sites": [["Sc", "2i", 0.1638, 0.2897, 0.1904], ["Sc", "2i", 0.3186, 0.7214, 0.3027], ["N", "2i", 0.1639, 0.2984, 0.4044], ["N", "2i", 0.1908, 0.3175, 0.9874], ["N", "2i", 0.3615, 0.0989, 0.6506], ["N", "2i", 0.3839, 0.1554, 0.1665], ["H", "2i", 0.0171, 0.2836, 0.4305], ["H", "2i", 0.0645, 0.2439, 0.9228], ["H", "2i", 0.2082, 0.2139, 0.4249], ["H", "2i", 0.2042, 0.4273, 0.9865], ["H", "2i", 0.2588, 0.4018, 0.4651], ["H", "2i", 0.2468, 0.1463, 0.6651], ["H", "2i", 0.3196, 0.2985, 0.9508], ["H", "2i", 0.3115, 0.0381, 0.1409], ["H", "2i", 0.3358, 0.026, 0.7078], ["H", "2i", 0.3269, 0.03, 0.5568], ["H", "2i", 0.4792, 0.1849, 0.251], ["H", "2i", 0.4805, 0.1777, 0.0976], ["Cl", "2i", 0.0126, 0.5124, 0.7586], ["Cl", "2i", 0.1371, 0.9074, 0.3429], ["Cl", "2i", 0.1473, 0.9305, 0.8711], ["Cl", "2i", 0.3385, 0.7195, 0.5313], ["Cl", "2i", 0.3367, 0.7275, 0.0762], ["Cl", "2i", 0.4984, 0.479, 0.7441]], "relaxed_in": "r²SCAN+rVV10", "starting_structure": "a measured one from the Crystallography Open Database"}, "values": {"filled_shells": {"Sc 3d": {"electrons_per_atom": 1.2, "centre_eV": -1.74, "lower_mark_eV": -3.2, "upper_mark_eV": -0.8}, "N 2p": {"electrons_per_atom": 4.3, "centre_eV": -4.37, "lower_mark_eV": -5.9, "upper_mark_eV": -1.4}, "H 1s": {"electrons_per_atom": 0.4, "centre_eV": -5.7, "lower_mark_eV": -6.0, "upper_mark_eV": -4.4}, "Cl 3p": {"electrons_per_atom": 5.5, "centre_eV": -1.11, "lower_mark_eV": -2.3, "upper_mark_eV": -0.2}}, "shares_within_0.3_eV_of_the_valence_band_top_percent": {"Cl 3p": 93, "N 2p": 5, "Sc 3d": 1, "the rest": 1}, "shares_within_0.3_eV_of_the_conduction_band_bottom_percent": {"Sc 3d": 89, "Cl 3p": 6, "H 1s": 2, "the rest": 3}, "shares_of_the_highest_filled_state_percent": {"Cl 3p": 96, "N 2p": 3}, "shares_of_the_lowest_empty_state_percent": {"Sc 3d": 85, "Cl 3p": 8, "H 1s": 3, "N 2p": 1, "the rest": 4}}, "ground_state": {"method": "r²SCAN+rVV10", "program": "our DFT code", "energy_above_hull_meV_per_atom": 0, "magnetic_order": "none"}, "run_times": {"this_property": ["Our DFT code, r²SCAN+rVV10 single point with density of states (48 atoms, 36 k-points, 378-point k-mesh for the density of states): 2.0 min on 16 vCPUs (AMD EPYC)."]}}